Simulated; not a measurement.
{"formula": "(H3O)Cl·2H2O", "space_group": "Cc", "property": "relaxed structure and formation energy", "method": {"name": "r²SCAN+rVV10", "program": "dft", "known_error": "On molecular and organic crystals with hydrogen in our tests, none with a Hubbard U, it put 14 formation energies 0.1 eV per atom below their measured enthalpies, and made volumes 5% too small, on average. Its competing phases and elements may have used any of our builds. Put on one zero, their energies agreed within 0.13 meV per atom in nine of ten, but about one magnetic run in fifty ended in another state."}, "notes": ["A learned potential took the relaxation's first steps, and DFT finished it. No distortion of lower symmetry was looked for, except any that an order of spins or orbitals brings, so the crystal may be unstable against one.", "The hull is built from a list of measured and predicted phases of these elements, in the same method. Most of those were relaxed by a learned potential and then loosely by DFT, which in a few left the potential's cell as it was.", "The formation energy leaves out zero-point energy, which matters with so much hydrogen.", "The cohesive energy is relative to free atoms, and not to free molecules.", "A label such as O1 counts that element's sites, in the structure's order.", "The formation energy is relative to O₂ molecules, H₂ molecules and Cl₂ molecules.", "In a crystal of molecules, the gap in r²SCAN+rVV10 was typically 35 to 45% narrower than by G₀W₀ in our tests."], "caution": "Some of these results are doubtful; see the notes after them.", "values": {"formation_energy_eV_per_atom": -1.036, "energy_above_hull_meV_per_atom": 0, "cohesive_energy_eV_per_atom": 3.42, "band_gap_eV": 5.81, "gap_is_direct": true, "least_direct_gap_eV": 5.81, "density_g_per_cm3": 1.48, "volume_Å3_per_atom": 9.23, "magnetic_order": "none", "dimensions_of_bonding": 0, "is_polar": true, "nearest_neighbours_Å": {"O–H": 0.98, "H–Cl": 2.0}, "neighbours": {"O1": "3 H (1 at 1.00, 1 at 1.02 and 1 at 1.10 Å)", "O2": "3 H (1 at 0.98, 1 at 0.99 and 1 at 1.34 Å)", "O3": "2 H at 0.98 and 0.99 Å (104° apart)", "H1, H2, H4 and H5": "1 O at 0.98 to 1.00 Å, facing 1 Cl at 2.00 to 2.12 Å (O–H···Cl 170 to 178°)", "H3": "2 O at 1.10 and 1.34 Å (175° apart)", "H6": "1 O at 0.99 Å, facing 1 O at 1.77 Å (O–H···O 175°)", "H7": "1 O at 1.02 Å, facing 1 O at 1.58 Å (O–H···O 176°)", "Cl": "1 H at 2.00 Å"}, "lowest_mixture_of_other_formulas": [{"formula": "(H3O)Cl·3H2O", "space_group": "P2_1", "share_of_atoms": 0.636, "formation_energy_eV_per_atom": -1.045, "structure_is_by_analogy": true}, {"formula": "(H3O)Cl·H2O", "space_group": "P2_1/c", "share_of_atoms": 0.364, "formation_energy_eV_per_atom": -1.013, "structure_is_from": "the Materials Project"}], "energy_above_that_mixture_meV_per_atom": -3}, "structure": {"cell": {"a": 7.501, "b": 9.92, "c": 6.557, "beta": 123.67}, "sites": [["O", "4a", 0, -0.0006, 0], ["O", "4a", 0.138, 0.2175, 0.7043], ["O", "4a", 0.1379, 0.425, 0.4254], ["H", "4a", 0.0507, 0.2529, 0.7618], ["H", "4a", 0.048, 0.5005, 0.4156], ["H", "4a", 0.0544, 0.1007, 0.5856], ["H", "4a", 0.0569, 0.3852, 0.2602], ["H", "4a", 0.1122, 0.0644, 0.1169], ["H", "4a", 0.1383, 0.2883, 0.599], ["H", "4a", 0.3597, 0.473, 0.4775], ["Cl", "4a", 0.366, 0.1662, 0.3825]], "relaxed_in": "r²SCAN+rVV10", "before_relaxation": {"source": "a calculated one from the Materials Project", "space_group": "Cc", "cell": {"a": 7.472, "b": 10.036, "c": 6.675, "beta": 123.24}, "sites": [["O", "4a", 0, 0.0039, 0], ["O", "4a", 0.1236, 0.2138, 0.681], ["O", "4a", 0.1341, 0.4156, 0.4161], ["H", "4a", 0.0422, 0.2505, 0.7451], ["H", "4a", 0.0469, 0.4921, 0.4082], ["H", "4a", 0.0494, 0.0992, 0.5784], ["H", "4a", 0.0566, 0.3797, 0.2519], ["H", "4a", 0.115, 0.066, 0.1149], ["H", "4a", 0.1268, 0.2835, 0.578], ["H", "4a", 0.3597, 0.4653, 0.4743], ["Cl", "4a", 0.3775, 0.1608, 0.3794]]}}, "notes_on_the_results": {"notes": ["The strongest bonds, judged by their lengths, form separate H₅O₂ and H₂O groups and single Cl atoms, and the shortest contact between those is O–H at 1.58 Å. Between atoms other than H it is O–O at 2.59 Å.", "Learned potentials relaxed some other structures of this formula and put them higher, and DFT didn't calculate them, so one may still be lower.", "No moments survive from a start with parallel spins.", "The band gap is direct, at Γ."]}, "run_times": {"relaxation_and_ground_state": ["The learned potential PET-MAD, first guess at the structure, which DFT may not use (22 atoms): 11 s on 4 vCPUs (Intel Xeon).", "r²SCAN+rVV10 single point (22 atoms, 45 k-points, spin-polarised): 5 s on 16 vCPUs (AMD EPYC).", "r²SCAN+rVV10 relaxation, 2 runs (22 atoms): 5 s (192 k-points, 2 steps) and 9 s (45 k-points, 10 steps) on 16 vCPUs (AMD EPYC).", "r²SCAN+rVV10 single point with band energies, 2 runs (22 atoms, 45 k-points): 5 s (bands at 28 k-points) and 6 s (bands at 116 k-points) on 16 vCPUs.", "Together these used 8.7 vCPU-minutes."]}}